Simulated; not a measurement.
{"formula": "Ge3SbSe6", "space_group": "P2_1/m", "property": "relaxed structure and formation energy", "method": {"name": "r²SCAN+rVV10", "program": "dft", "known_error": "On crystals of molecules or chains in our tests, it missed measured formation enthalpies by 0.07 eV per atom and volumes by 3% on average. Its competing phases and elements may have used one too. Put on one zero, their energies agreed within 0.13 meV per atom in nine of ten, but about one magnetic run in fifty ended in another state."}, "notes": ["The values with spin–orbit coupling rest on a further run, with no atom moved. All the others leave it out.", "The hull is built from a list of measured and predicted phases of these elements, in the same method. Most of those were relaxed by a learned potential and then loosely by DFT, which in a few left the potential's cell as it was.", "The states at the Fermi level are averaged over about 0.1 eV.", "A label such as Ge1 counts that element's sites, in the structure's order.", "The formation energy is relative to diamond Ge, rhombohedral Sb and trigonal Se.", "Our list of phases has no other structure of this formula, so none was compared."], "structure": {"cell": {"a": 11.3, "b": 3.665, "c": 12.692, "beta": 106.16}, "sites": [["Ge", "2e", 0.068, 0.25, 0.3678], ["Ge", "2e", 0.4198, 0.25, 0.8839], ["Ge", "2e", 0.6432, 0.25, 0.5455], ["Sb", "2e", 0.8445, 0.25, 0.0407], ["Se", "2e", 0.2713, 0.25, 0.3121], ["Se", "2e", 0.3969, 0.25, 0.0735], ["Se", "2e", 0.4426, 0.25, 0.5996], ["Se", "2e", 0.7418, 0.25, 0.2067], ["Se", "2e", 0.8466, 0.25, 0.4928], ["Se", "2e", 0.9948, 0.25, 0.8601]], "relaxed_in": "r²SCAN+rVV10", "before_relaxation": {"source": "a calculated one from the Alexandria database", "space_group": "P2_1/m", "cell": {"a": 11.289, "b": 3.723, "c": 13.542, "beta": 107.32}, "sites": [["Ge", "2e", 0.0636, 0.25, 0.3656], ["Ge", "2e", 0.4183, 0.25, 0.8897], ["Ge", "2e", 0.6442, 0.25, 0.546], ["Sb", "2e", 0.8497, 0.25, 0.0453], ["Se", "2e", 0.2704, 0.25, 0.3173], ["Se", "2e", 0.3927, 0.25, 0.0682], ["Se", "2e", 0.4402, 0.25, 0.5924], ["Se", "2e", 0.7459, 0.25, 0.2018], ["Se", "2e", 0.8515, 0.25, 0.5001], ["Se", "2e", 0.9839, 0.25, 0.8624]]}}, "values": {"formation_energy_eV_per_atom": -0.174, "energy_above_hull_meV_per_atom": 107, "cohesive_energy_eV_per_atom": 3.29, "band_gap_eV": 0.0, "states_at_fermi_level_per_eV_per_atom": 0.18, "unenhanced_sommerfeld_coefficient_mJ_per_K2_per_mol_of_atoms": 0.43, "density_g_per_cm3": 5.35, "volume_Å3_per_atom": 25.24, "magnetic_order": "none", "formation_energy_with_spin_orbit_eV_per_atom": -0.171, "band_gap_with_spin_orbit_eV": 0.0, "states_at_fermi_level_with_spin_orbit_per_eV_per_atom": 0.18, "dimensions_of_bonding": 1, "is_polar": false, "nearest_neighbours_Å": {"Ge–Se": 2.49, "Sb–Se": 2.64}, "neighbours": {"Ge1": "3 Se (2 at 2.54 and 1 at 2.59 Å) [GeSe₃ trigonal pyramid]", "Ge2": "5 Se (1 at 2.49, 2 at 2.62 and 2 at 2.70 Å) [GeSe₅ square pyramid]", "Ge3": "6 Se (1 at 2.54, 3 at 2.57 and 2 at 2.59 Å) [GeSe₆ octahedron]", "Sb": "6 Se (3 at 2.64 to 2.67 and 3 at 3.21 to 3.27 Å) [SbSe₃ trigonal pyramid]", "Se1, Se3 and Se5": "3 Ge at 2.54 to 2.59 Å", "Se2": "3 Ge (1 at 2.49 and 2 at 2.70 Å) and 2 Sb at 3.27 Å", "Se4": "2 Ge at 2.62 Å and 1 Sb at 2.67 Å", "Se6": "3 Sb (2 at 2.64 and 1 at 3.21 Å, the nearest two 88° apart)"}, "shortest_distances_of_other_pairs_Å": {"Ge–Ge": 3.52, "Sb–Sb": 3.66, "Ge–Sb": 3.84}, "lowest_mixture_of_other_formulas": [{"formula": "GeSe2", "space_group": "I-42d", "share_of_atoms": 0.45, "formation_energy_eV_per_atom": -0.301, "structure_is_from": "the Materials Project"}, {"formula": "GeSe", "space_group": "R-3m", "share_of_atoms": 0.3, "formation_energy_eV_per_atom": -0.242, "structure_is_from": "Alexandria"}, {"formula": "Sb2Se3", "space_group": "Pnma", "share_of_atoms": 0.25, "formation_energy_eV_per_atom": -0.289, "structure_is_from": "the Materials Project"}], "energy_above_that_mixture_meV_per_atom": 107}, "notes_on_the_results": {"notes": ["DFT reaches this structure both by itself and after a learned potential has taken the relaxation's first steps. No distortion of lower symmetry was looked for, except any that an order of spins or orbitals brings, so the crystal may be unstable against one.", "Through its 3 Se, Ge1 shares edges with 2 Ge, and corners with 2 Ge (Ge–Se–Ge 92°). Through its 5 Se, Ge2 shares edges with 4 Ge and 3 Sb, and corners with 2 Sb. Through its 6 Se, Ge3 shares edges with 6 Ge. Through its 6 Se, Sb shares edges with 3 Ge and 4 Sb, and corners with 2 Ge.", "The strongest bonds, judged by their lengths, form chains, and the shortest contact between those is Sb–Se at 3.21 Å.", "The GeSe in the mixture lies 29 meV per atom below a measured form, which is in space group Pnma (COD 1528768).", "No moments survive from a start with parallel spins.", "Its electrons could fill whole bands, but these overlap the next by at least 0.93 eV."]}, "run_times": {"relaxation_and_ground_state": ["The learned potential PET-MAD, first guess at the structure, which DFT may not use (20 atoms): 15 s on 4 vCPUs (Intel Xeon).", "r²SCAN+rVV10 single point, 4 runs (20 atoms): from 9 s (60 k-points, light settings) to 19 s (60 k-points, spin-polarised, light settings) on 16 vCPUs (AMD EPYC), summing to 64 s.", "r²SCAN+rVV10 relaxation, 4 runs (20 atoms): from 14 s (30 k-points, 8 steps) to 75 s (180 k-points, 8 steps) on 16 vCPUs (AMD EPYC), summing to 3.0 min.", "r²SCAN+rVV10 single point with band energies (20 atoms, 84 k-points, bands at 157 k-points): 42 s on 16 vCPUs (AMD EPYC).", "r²SCAN+rVV10 single point with density of states (20 atoms, 42 k-points, 336-point k-mesh for the density of states): 26 s on 16 vCPUs (AMD EPYC).", "r²SCAN+rVV10+SOC single point with density of states (20 atoms, 42 k-points, 336-point k-mesh for the density of states): 1.8 min on 16 vCPUs (AMD EPYC).", "Together these used 1.9 vCPU-hours."]}}